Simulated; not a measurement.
{"formula": "Nb6GaSn", "space_group": "Amm2", "property": "Mössbauer parameters", "of": {"nucleus": "119Sn"}, "method": {"name": "r²SCAN", "program": "dft", "known_error": "In our tests its isomer shifts missed 27 measured ones by 0.12 mm/s on average, and its splittings were typically a quarter off, and too large for tin(II)."}, "notes": ["The parameters are for atoms at rest. Velocities are for the γ ray of 23.87 keV. The splitting has the sign of eQVzz, for the excited level's tabulated quadrupole moment Q of −132 mb (Stone, IAEA, INDC(NDS)-0833, 2021).", "The isomer shift is against CaSnO₃ or SnO₂, from the density at the nucleus by a straight line that is fitted to the measured shifts of 27 sites. How well it ranks similar crystals hasn't been tested.", "Spin–orbit coupling is left out, which can move the gradients at and beside Sn. In our tests it moved some heavy elements' by next to nothing, and Bi's in Bi₂Se₃ by over half."], "structure": {"cell": {"a": 4.764, "b": 6.25, "c": 9.674}, "sites": [["Nb", "2a", 0, 0, 0], ["Nb", "2b", 0.5, 0, 0.2644], ["Nb", "4d", 0, 0.2455, 0.2394], ["Nb", "4e", 0.5, 0.2381, 0.527], ["Ga", "2a", 0, 0, 0.4804], ["Sn", "2b", 0.5, 0, 0.788]], "relaxed_in": "r²SCAN", "starting_structure": "a calculated one from the Alexandria database"}, "values": {"sites": {"Sn": {"isomer_shift_mm_per_s": 1.46, "quadrupole_splitting_mm_per_s": 0.09, "Vzz_1e21_V_per_m2": -0.99, "asymmetry": 0.56, "Vzz_axis": "along a"}}}, "ground_state": {"method": "r²SCAN", "program": "dft", "energy_above_hull_meV_per_atom": 43, "magnetic_order": "none"}, "notes_on_the_results": {"notes": ["By Löwdin's projections, Sn's valence shell holds 1.18 s and 3.03 p electrons, of which the p orbital along the axis of Vzz holds 1.03 electrons, and the two across it 1.00 each on average. These counts move charge from anions to cations, so they compare only between sites with like neighbours, and to about 0.03 electron. In our tests an imbalance of under 0.2 electron followed the gradient poorly. In a few test crystals an s electron was worth about +3.6 mm/s of shift, and a p electron −0.4."]}, "run_times": {"this_property": ["r²SCAN single point with electric field gradients, 2 runs (8 atoms): 12 s (1,408 k-points) and 21 s (2,592 k-points) on 16 vCPUs (AMD EPYC).", "r²SCAN single point (8 atoms, 672 k-points): 39 s on 4 vCPUs (AMD EPYC).", "Together these used 11 vCPU-minutes."]}}